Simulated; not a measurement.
{"compound": "PbBr2", "formula": "Br2Pb", "g_per_mol": 367.0, "ligands_with_charges_guessed_from_their_bond_lengths": {"Br": "[Br-]"}, "crystal": "The start is a measured structure (Lumbreras et al., 1986, Solid State Ionics 20 295; COD 1530324). As it's used here, it's in Pnma and is made of endless chains, with 4 Br2Pb in a primitive cell.", "method": "Plane-wave PAW DFT in VASP 6.6.1, at 520 eV, without spin–orbit coupling. rev-vdW-DF2 relaxed the crystal, with its cell and in its starting symmetry unless a mode at Γ proved clearly unstable, and the free molecule. r²SCAN-D4, r²SCAN+rVV10 and, in all but the dearest crystals, PBE0-D4 are single points on those structures. The compound is taken to stay this crystal and to evaporate whole: melting, other crystal forms, the loss of a ligand and decomposition weren't calculated, so a value doesn't show that it can be sublimed. Each molecule is in a cube that keeps it over 9 Å from its images, with a dipole correction. The crystal's k-mesh is 3×2×2 for its energies, in a primitive cell of 4.7×8.0×9.7 Å. PBE0's exact exchange is cut off at 7 Å in both phases. No other size of molecule was tried in the vapour. Every method shares rev-vdW-DF2's harmonic vibrations. The crystal has no thermal expansion or disorder, which overstates the entropy of sublimation and the pressure. The gas is ideal, with one conformer and any mirror image. Above its melting point the real pressure is the liquid's, which is lower. The vibrations come from finite differences, of 0.015 Å in the gas and 0.015 Å in the crystal, in a cell of 96 atoms at one k-point, with Phonopy and no dipole–dipole correction. Imaginary modes count as real, and none as under 8 cm⁻¹.", "known_errors": ["In a check against measurements, rev-vdW-DF2 met our marks for enthalpies and temperatures, but missed our mark for changes between like compounds. They're mostly halides, carbonyls, cyclopentadienyls and β-diketonates, with no amide or alkoxide. Some vibrations, single points and gases' shapes were redone after its first scores.", "On 69 measured crystals the enthalpy's mean error was 13% in rev-vdW-DF2, 13% in r²SCAN-D4, 19% in r²SCAN+rVV10 and 11% in PBE0-D4, with biases of +8%, +3%, +17% and +3%. Part of that is the measurements', as two of one compound differ by 13% on average, in the 39 that have several. In rev-vdW-DF2 the change between 92 like pairs was off by 14 kJ/mol (81% of its mean size), with the right sign in 40 of the 53 changes of 10 kJ/mol or more.", "On 29, the kelvins at which a measured pressure is reached were off by 8%, 12%, 8% and 12%, in that order of methods, and the pressures by a mean 1.0, 1.6, 1.0 and 1.7 powers of ten. For the 16 metal-organics, hypothetical packings included, log10 of the calculated pressure over the measured one averaged +1.2, +1.9, +0.1 and +2.4, and 9 M(acac)3's entropies of sublimation were 12 to 20% too high, which r²SCAN+rVV10's high enthalpies offset.", "Hypothetical packings were off by 24% in 25 enthalpies and 15% in 6 temperatures, in rev-vdW-DF2. The worst temperature, ZrBr4's, was off by -44%.", "A second DFT program, our DFT code, repeated 44 early crystals' static energies on the same structures. It differed by a mean 1.5% in r²SCAN+rVV10, but was always lower in rev-vdW-DF2: by 4 to 7% for compounds with carbon, and by up to 18% for halides.", "In small crystals, 680 eV (six tested) or finer grids (five) moved the static energies by 0.6% at most. Another 3 Å on the least vacuum and the mesh's least repeat (eleven) moved them by up to 0.3%, or 2% in SbI3. A larger cell for the vibrations moved six crystals' entropies by up to 1.6%, and their lowest optical modes by up to 7%, but in 39 whose first cell had forces of over 0.04 eV/Å it moved the entropy by up to 6%, and in 17 of those a low mode by 10 to 58%. ", "For a random 30 early molecules of over 35 atoms, a longer search of the gas's shapes, from another seed, gained at most 0.6 kJ/mol (0.3% of the static energy). "], "spin": {"net_unpaired_electrons": "0", "about": "No other spin of the crystal's own molecule was calculated."}, "sublimation": [{"change": "PbBr2, crystal → PbBr2, gas", "static_energy_kJ_per_mol": {"rev-vdW-DF2": 178.5, "r²SCAN-D4": 175.0, "r²SCAN+rVV10": 189.1, "PBE0-D4": 191.4, "range": "16.4 kJ/mol, 9% of their mean size"}, "enthalpy_at_298_K_kJ_per_mol": {"rev-vdW-DF2": 173.6, "r²SCAN-D4": 170.1, "r²SCAN+rVV10": 184.3, "PBE0-D4": 186.6, "range": "16.5 kJ/mol, 9% of their mean size"}, "entropy_at_298_K_and_1_bar_J_per_mol_K": 182, "zero_point_change_kJ_per_mol": -1.4}, {"change": "2 PbBr2, crystal → Pb2Br4 (the dimer), gas", "static_energy_kJ_per_mol": {"rev-vdW-DF2": 227.5, "r²SCAN-D4": 214.0, "r²SCAN+rVV10": 236.7, "PBE0-D4": 244.3, "range": "30.3 kJ/mol, 13% of their mean size"}, "enthalpy_at_298_K_kJ_per_mol": {"rev-vdW-DF2": 222.7, "r²SCAN-D4": 209.2, "r²SCAN+rVV10": 231.9, "PBE0-D4": 239.5, "range": "30.3 kJ/mol, 13% of their mean size"}, "entropy_at_298_K_and_1_bar_J_per_mol_K": 214, "zero_point_change_kJ_per_mol": -1.2}], "vapour_pressure_over_the_crystal": {"°C": [25, 425, 475, 525], "log10_Pa": {"rev-vdW-DF2": [-15.9, 1.3, 2.1, 2.9], "r²SCAN-D4": [-15.3, 1.6, 2.4, 3.1], "r²SCAN+rVV10": [-17.8, 0.5, 1.4, 2.2], "PBE0-D4": [-18.2, 0.3, 1.2, 2.0], "range": [2.9, 1.3, 1.2, 1.1]}, "K_at_which_it_is_133_Pa_(1_Torr)": {"rev-vdW-DF2": 748, "r²SCAN-D4": 731, "r²SCAN+rVV10": 796, "PBE0-D4": 806, "range": "75 K, 10% of their mean size"}, "share_of_the_molecules_there": {"PbBr2": {"rev-vdW-DF2": 0.98, "r²SCAN-D4": 0.94, "r²SCAN+rVV10": 0.97, "PBE0-D4": 0.98}, "Pb2Br4 (the dimer)": {"rev-vdW-DF2": 0.016, "r²SCAN-D4": 0.064, "r²SCAN+rVV10": 0.031, "PBE0-D4": 0.016}}}, "parts_of_the_first_static_energy_kJ_per_mol": {"the_D4_term_of_r²SCAN-D4": 30.0, "the_D4_term_of_PBE0-D4": 78.9}, "in_rev-vdW-DF2": {"crystal": {"density_g_per_cm3": 6.643, "lowest_optical_modes_at_Γ_cm-1": "19 24 28 33 36 41 54 55 56 60 67 72", "space_group": "Pnma", "hall_symbol": "-P 2ac 2n", "cell_Å_and_degrees": [8.019, 4.737, 9.659, 90.0, 90.0, 90.0], "fractional_sites": "Pb 0.2658 0.7500 0.9101; Br 0.1416 0.2500 0.0815; Br 0.4839 0.7500 0.1616"}, "gas": {"PbBr2": {"search": "The learned potential OrbMol-v2 relaxed 16 shaken starts, with its groups turned and its ligands swung about the metal. DFT relaxed the shape that it has in the crystal's start, and the potential's lowest. They ended within 0.3 kJ/mol.", "net_unpaired_electrons": 0, "ligand_atoms_at_bonding_distance": "Pb has 2 Br", "dipole_D": 4.07, "symmetry_within_0.3_Å": {"symmetry_number": 2}, "lowest_modes_cm-1": "61 197 206", "structure_Å": "Pb 0.540 -0.492 -0.050; Br 0.493 1.832 1.173; Br -1.892 -0.556 -1.043"}, "Pb2Br4 (the dimer)": {"search": "The learned potential OrbMol-v2 relaxed 32 shaken starts, with its groups turned and its ligands swung about the metal. DFT relaxed the shape that it has in the crystal's start, and the potential's lowest. The second ended lower, by 12.7 kJ/mol.", "net_unpaired_electrons": 0, "ligand_atoms_at_bonding_distance": "Pb has 3 Br (×2)", "dipole_D": 3.95, "symmetry_within_0.3_Å": {"symmetry_number": 1}, "lowest_modes_cm-1": "29 33 44 55 64 69 97 131 151 158 187 194", "structure_Å": "Pb -1.268 -0.914 0.422; Pb 1.669 1.376 -0.179; Br -2.268 -2.606 -1.357; Br 1.525 -1.446 -0.136; Br 0.583 1.551 2.264; Br -0.878 1.304 -1.401"}}}, "run_times": ["rev-vdW-DF2 relaxation of a crystal and its cell in VASP (12 atoms): 56 s on 16 vCPUs (AMD EPYC).", "rev-vdW-DF2 force constants of a crystal by finite differences in VASP (96 atoms): 3,915 s on 16 vCPUs (AMD EPYC).", "phonons and free energies from the force constants, in Phonopy (12 atoms): 3 s on 4 vCPUs (AMD EPYC).", "single points on a crystal, up to r²SCAN+rVV10, in VASP (12 atoms): 58 s on 16 vCPUs (Intel Xeon).", "single points on a crystal, up to PBE0, in VASP (12 atoms): 204 s on 16 vCPUs (AMD EPYC).", "a search of a molecule's shapes, with the learned potential OrbMol-v2, 2 runs (3 to 6 atoms): 26 to 34 s each on 8 vCPUs (Intel Xeon).", "rev-vdW-DF2 relaxation of a molecule in VASP, 4 runs (3 to 6 atoms): 109 to 786 s each on 16 vCPUs (AMD EPYC, Intel Xeon).", "rev-vdW-DF2 force constants of a molecule by finite differences in VASP, 2 runs (3 to 6 atoms): 400 to 532 s each on 16 vCPUs (AMD EPYC, Intel Xeon).", "single points on a molecule, up to r²SCAN+rVV10, in VASP, 2 runs (3 to 6 atoms): 145 to 154 s each on 16 vCPUs (AMD EPYC).", "single points on a molecule, up to PBE0, in VASP, 2 runs (3 to 6 atoms): 50 to 145 s each on 16 vCPUs (AMD EPYC)."]}